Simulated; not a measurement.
{"formula": "Ba2LaTaO6", "space_group": "R-3", "property": "dielectric response", "method": {"name": "r²SCAN perturbation theory, at 0 K", "program": "dft", "known_error": "In our tests against measurements, in r²SCAN, electronic permittivities under 5, in transition metals' compounds, were typically 10% off (4 crystals), and static ones over 40 were from 6 to 130% too high, the largest worst (8, mostly measured at room temperature)."}, "notes": ["The indices and the reflectance, at normal incidence, hold well below the gap and above the vibrations, and the polarisability is by Clausius and Mossotti's relation. A single permittivity is a mean over directions, and the single index and the reflectance follow from the mean electronic permittivity. The principal indices are listed lowest first, and the birefringence is their spread.", "Tensors have x along a and y in the plane of a and b, and a Born tensor is that of the atom at its site's listed position, with a row for each direction of the field.", "The listed frequencies are harmonic, at Γ and transverse, with each degenerate set given once. Stability away from Γ wasn't calculated.", "The values leave out spin–orbit coupling.", "The remaining notes are on the crystal's structure and ground state.", "In a wide-gap oxide of Ti, V, Nb, Ta, Mo or W, the gap in r²SCAN is typically 0 to 15% below the measured edge of absorption, by our tests."], "values": {"static_permittivity": 45.0, "electronic_permittivity": 4.31, "ionic_permittivity": 40.6, "refractive_index": 2.08, "principal_refractive_indices": [2.06, 2.085, 2.085], "birefringence": 0.025, "reflectance_below_the_gap": 0.122, "electronic_polarisability_Å3_per_formula_unit": 20.3, "static_permittivity_tensor": [[33.8, 0, 0], [0, 33.8, 0], [0, 0, 67.3]], "electronic_permittivity_tensor": [[4.35, 0, 0], [0, 4.35, 0], [0, 0, 4.24]], "born_charges_e": [{"site": "Ba", "mean": 2.69, "tensor": [[2.76, 0.03, 0], [-0.03, 2.76, 0], [0, 0, 2.55]]}, {"site": "La", "mean": 4.73, "tensor": [[4.86, -0.31, 0], [0.31, 4.86, 0], [0, 0, 4.47]]}, {"site": "Ta", "mean": 6.87, "tensor": [[6.84, 0.08, 0], [-0.08, 6.84, 0], [0, 0, 6.91]]}, {"site": "O", "mean": -2.83, "tensor": [[-3.12, -0.8, 1.06], [-0.85, -2.62, 0.78], [1.11, 0.78, -2.75]]}], "infrared_active_frequencies_cm-1": [72, 107, 147, 154, 183, 236, 258, 259, 466, 479], "permittivity_that_each_adds": [15.4, 5.39, 3.17, 7.38, 1.24, 1.68, 4.38, 0.02, 0.76, 1.25], "other_optical_frequencies_cm-1": [32, 84, 118, 202, 354, 379, 529, 785], "highest_polar_longitudinal_frequency_cm-1": 657}, "measured": ["Measured on Ba2LaTaO6 (phase not stated): static permittivity 37.1 (ceramic, microwave frequency).", "Measured on Ba(La0.5Ta0.5)O3 (alloy): static permittivity 37 (ceramic, microwave)."], "structure": {"cell": {"a": 6.156, "c": 14.806}, "sites": [["Ba", "6c", 0, 0, 0.2525], ["La", "3a", 0, 0, 0], ["Ta", "3b", 0, 0, 0.5], ["O", "18f", 0.034, 0.4571, 0.2444]], "relaxed_in": "r²SCAN", "starting_structure": "a calculated one from the Materials Project"}, "ground_state": {"method": "r²SCAN", "program": "dft", "energy_above_hull_meV_per_atom": 0, "magnetic_order": "none"}, "notes_on_the_results": {"notes": ["Of the 40.6 that the ions add to the mean permittivity, 15.4 comes from the vibration at 72 cm⁻¹ (kinetic energy 49% Ba, 38% O and 12% Ta), 7.38 from that at 154 cm⁻¹ (53% La and 41% O) and 5.39 from that at 107 cm⁻¹ (52% Ba, 25% O and 17% Ta). The polar vibrations' mean frequency, weighted by what each adds and taken over inverse squares, is 100 cm⁻¹.", "The lowest optical vibration's kinetic energy is 83% O and 17% Ba, and the highest one's 100% O.", "The structure's symmetry forbids piezoelectricity."]}, "run_times": {"this_property": ["r²SCAN DFPT Γ-point phonons, permittivity and Born charges with their ground state (10 atoms, 4×4×4 k-mesh, further k-points of its own for the field's response): 21 s on 16 vCPUs (AMD EPYC)."]}}